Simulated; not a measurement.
{"formula": "U(P2S6)2", "space_group": "I4_1/a", "property": "lattice thermal conductivity", "of": {"temperature_K": 600}, "method": {"name": "the phonons' Boltzmann equation by relaxation times, with three-phonon and isotope scattering but none by spins, and wave-like tunnelling between branches, on forces from r²SCAN+rVV10", "program": "The DFT code and phono3py 4.13, with our own scripts for the force constants", "known_error": "In our tests near 300 K, some in PBEsol, crystals that were too anharmonic for this method or had imaginary modes came out at 0.3 to 4 times the measured value."}, "notes": ["The crystal is taken as perfectly ordered, and any mixing of its elements on one kind of site, as in a solid solution, would usually lower the conductivity, and greatly if their masses differ widely.", "The forces are those of the ferromagnetic state that was calculated, at 0 K. Heat that the spins carry is left out, and so is their scattering of phonons. That scattering would lower the lattice's part, above all where the spins are disordered. In our test at 300 K, MnF₂, MnO and MnTe, and NiO and Fe₂O₃ with a U, came out at 0.7 to 1.4 times their measured conductivities, but Cr₂O₃ at 3.4 times.", "An element's sites are numbered in the order in which the structure lists them.", "Wavevectors q are in the reciprocal axes of the conventional cell.", "The vibrations are calculated without spin–orbit coupling, which can shift them with such heavy atoms.", "The remaining notes are on the crystal's structure and ground state.", "A partly filled 5f shell has several states in r²SCAN, and a calculation can end in one that is up to 0.1 eV per atom above the lowest, with another gap and another ranking of the magnetic orders.", "The ground state's moments on uranium are the spins alone, without the orbital moments that spin–orbit coupling brings. The real moments on uranium, and their order, may be quite different, or they may vanish.", "r²SCAN puts the filled 5f levels of uranium too high and the empty ones too low, so the real gap may be much wider than r²SCAN's.", "With spin–orbit coupling a gap in r²SCAN+rVV10 is usually too narrow, so it needn't be nearer the real one than the gap without.", "r²SCAN+rVV10 can choose the wrong magnetic order, or give one to a crystal that really has none."], "caution": "Some of these results are doubtful; see the notes after them.", "values": {"conductivity_W_per_m_K": null}, "structure": {"origin_choice": 2, "cell": {"a": 12.915, "c": 9.859}, "sites": [["U", "4a", 0, 0.25, 0.125], ["P", "16f", 0.0054, 0.0661, 0.3805], ["S", "16f", 0.0654, 0.4175, 0.5741], ["S", "16f", 0.082, 0.3687, 0.9029], ["S", "16f", 0.0955, 0.4305, 0.2272]], "relaxed_in": "r²SCAN+rVV10", "starting_structure": "a calculated one from the Materials Project"}, "ground_state": {"method": "r²SCAN+rVV10", "program": "dft", "energy_above_hull_meV_per_atom": 0, "magnetic_order": "ferromagnetic", "kind_of_order_is_decided_in_this_method": false}, "notes_on_the_results": {"notes": ["The conductivity isn't settled, since the fitted force constants give imaginary phonons, among them one of 5i cm⁻¹ at q = (1/12, 1/4, 0) (in the Brillouin zone of I4_1/a), moving the atoms mostly perpendicular to c, with 53% of its kinetic energy on S (19% on S2 and 18% on S1), 32% on U and 16% on P, which may be the fit's error or a real instability.", "With the imaginary modes simply left out, phono3py gives 0.57 W/(m K) at 600 K, as a mean over directions, with principal values from 0.48 to 0.75. That is by relaxation times and tunnelling, and without four-phonon scattering. It may be far off, and counts as no value. In our test in DFT, five real crystals with modes of up to 110i cm⁻¹ came out at 0.3 to 1.9 times their measured conductivities.", "Its stability wasn't tested further by a spectrum from frozen waves.", "The remaining notes are on the crystal's structure and ground state.", "The magnetic order is undecided, since the lowest states are too close to rank with confidence.", "A distortion to a lower symmetry strains the crystal by up to 0.3% and shifts atoms by up to 0.02 Å, which is averaged out in the structure that is given."]}, "run_times": {"this_property": ["Drawing of randomly displaced supercells: 2 s on 4 vCPUs (AMD EPYC).", "r²SCAN+rVV10 single point, 48 runs (spin-polarised): from 64 s (102 atoms, 2 k-points) to 16 min (170 atoms, 2×2×2 k-mesh) on 16 vCPUs (AMD EPYC), summing to 2.8 h.", "PBEsol+U single point, 2 runs (34 atoms, 16 k-points, spin-polarised): 29 to 36 s each on 16 vCPUs (AMD EPYC).", "PBEsol+U search for the lowest filling of the orbitals (34 atoms, 9 k-points, spin-polarised, light settings): 4.2 min on 4 vCPUs (AMD EPYC).", "PBEsol+U relaxation, 2 runs (34 atoms, spin-polarised): 97 s (45 k-points, 2 steps) and 4.7 min (16 k-points, 13 steps) on 16 vCPUs (AMD EPYC).", "PBEsol+U single point with band energies, 2 runs (34 atoms, 45 k-points, spin-polarised): 64 s (bands at 15 k-points) and 97 s (bands at 47 k-points) on 16 vCPUs (AMD EPYC).", "PBEsol+U DFPT permittivity and Born charges with their ground state (34 atoms, 24 k-points, 96-point k-mesh for the field's response in a reduced basis, spin-polarised): 14 min on 16 vCPUs (AMD EPYC).", "phono3py, harmonic phonons, after a fit of force constants to given forces (34 atoms, 250 q-points): 2.0 min on 16 vCPUs (AMD EPYC).", "phono3py, phonon Boltzmann transport by relaxation times with three-phonon scattering, after a fit of force constants to given forces (34 atoms, 250 q-points): 5.5 min on 16 vCPUs (AMD EPYC).", "Together these used 53 vCPU-hours."]}}